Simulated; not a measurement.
{"formula": "GaCrSnO6", "space_group": "P4_2nm", "property": "relaxed structure and formation energy", "method": {"name": "r²SCAN+U (U = 1 eV on Cr)", "program": "dft", "known_error": "On oxides and halides with a U in our tests, it missed measured formation enthalpies by 0.03 eV per atom and volumes by 1% on average. Its competing phases and elements may have used one too. Put on one zero, their energies agreed within 0.13 meV per atom in nine of ten, but about one magnetic run in fifty ended in another state."}, "notes": ["A learned potential took the relaxation's first steps, and DFT finished it. No distortion of lower symmetry was looked for, except any that an order of spins or orbitals brings, so the crystal may be unstable against one.", "The values with spin–orbit coupling rest on a further run, with no atom moved and the spins started along c. All the others leave it out.", "The hull is built from a list of measured and predicted phases of these elements, in the same method. Most of those were relaxed by a learned potential and then loosely by DFT, which in a few left the potential's cell as it was.", "The energies of the metals with a U, and of O₂, F₂ and Cl₂, each have a shift that is fitted to measured formation enthalpies.", "A label such as O1 counts that element's sites, in the structure's order.", "Our list of phases has no other structure of this formula, so none was compared.", "r²SCAN+U can choose the wrong magnetic order, or give one to a crystal that really has none."], "caution": "Some of these results are doubtful; see the notes after them.", "values": {"formation_energy_eV_per_atom": -1.833, "energy_above_hull_meV_per_atom": 123, "band_gap_eV": 0.0, "states_at_fermi_level_per_eV_per_atom": 0.03, "unenhanced_sommerfeld_coefficient_mJ_per_K2_per_mol_of_atoms": 0.07, "density_g_per_cm3": 5.96, "volume_Å3_per_atom": 10.42, "magnetic_order": "ferromagnetic", "kind_of_order_is_decided_in_this_method": false, "net_moment_μB_per_formula_unit": 1.0, "formation_energy_with_spin_orbit_eV_per_atom": -1.83, "band_gap_with_spin_orbit_eV": 0.0, "states_at_fermi_level_with_spin_orbit_per_eV_per_atom": 0.03, "dimensions_of_bonding": 3, "is_polar": true, "nearest_neighbours_Å": {"Cr–O": 1.85, "Ga–O": 1.96, "Sn–O": 2.02}, "neighbours": {"Ga": "6 O (2 at 1.96, 2 at 1.97 and 2 at 2.01 Å) [GaO₆ octahedron, angles 74 to 100°]", "Cr": "6 O (2 at 1.85, 2 at 1.88 and 2 at 1.89 Å) [CrO₆ octahedron, angles 79 to 99°]", "Sn": "6 O (2 at 2.02, 2 at 2.06 and 2 at 2.07 Å) [SnO₆ octahedron, angles 76 to 101°]", "O1": "1 Cr at 1.88 Å, 1 Ga at 1.97 Å and 1 Sn at 2.02 Å", "O2": "1 Cr at 1.89 Å, 1 Ga at 1.96 Å and 1 Sn at 2.06 Å", "O3": "1 Cr at 1.85 Å, 1 Ga at 2.01 Å and 1 Sn at 2.07 Å"}, "shortest_distances_of_other_pairs_Å": {"Ga–Cr": 3.02, "Cr–Sn": 3.03, "Ga–Sn": 3.03}, "lowest_mixture_of_other_formulas": [{"formula": "Cr5O12", "space_group": "Pbcn", "share_of_atoms": 0.378, "formation_energy_eV_per_atom": -1.84, "structure_is_from": "the Materials Project"}, {"formula": "SnO2", "space_group": "P4_2/mnm", "share_of_atoms": 0.333, "formation_energy_eV_per_atom": -1.968, "structure_is_from": "the Materials Project"}, {"formula": "Ga2O3", "space_group": "C2/m", "share_of_atoms": 0.278, "formation_energy_eV_per_atom": -2.176, "structure_is_from": "the Materials Project"}, {"formula": "O2", "share_of_atoms": 0.011}], "energy_above_that_mixture_meV_per_atom": 123}, "structure": {"cell": {"a": 4.545, "c": 9.075}, "sites": [["Ga", "2a", 0, 0, 0], ["Cr", "2a", 0, 0, 0.3328], ["Sn", "2a", 0, 0, 0.6663], ["O", "4c", 0.1851, 0.1851, 0.1726], ["O", "4c", 0.1962, 0.1962, 0.4874], ["O", "4c", 0.2119, 0.2119, 0.8376]], "relaxed_in": "r²SCAN+U (U = 1 eV on Cr)", "before_relaxation": {"source": "a calculated one from the Alexandria database", "space_group": "P4_2nm", "cell": {"a": 4.625, "c": 9.218}, "sites": [["Ga", "2a", 0, 0, 0], ["Cr", "2a", 0, 0, 0.3331], ["Sn", "2a", 0, 0, 0.667], ["O", "4c", 0.1849, 0.1849, 0.172], ["O", "4c", 0.1958, 0.1958, 0.4884], ["O", "4c", 0.2093, 0.2093, 0.8381]]}}, "notes_on_the_results": {"notes": ["The states at the Fermi level are averaged over about 0.1 eV. Its bands overlap so little that this average may be what gives it most of them, so they and the Sommerfeld coefficient are only rough.", "Through its 6 O, Ga shares edges with 1 Cr and 1 Sn, and corners with 4 Cr and 4 Sn. Through its 6 O, Cr shares edges with 1 Ga and 1 Sn, and corners with 4 Ga and 4 Sn. Through its 6 O, Sn shares edges with 1 Ga and 1 Cr, and corners with 4 Ga and 4 Cr.", "The formation energy is relative to α-Ga, Cr's fitted energy, grey Sn and O₂'s fitted energy.", "The magnetic order is undecided, since the lowest states are too close to rank with confidence.", "Occupations of the d shells' natural orbitals, out of 1 for each spin, with U = 1 eV on Cr: Cr, majority 0.97, 0.47, 0.46, 0.45, 0.42 and minority 0.38 × 2, 0.27, 0.25, 0.12.", "The electrons with a U may settle in several states, and this is the lowest that a search found in this cell.", "Any gap is under 0.05 eV, as the valence and conduction bands touch or nearly do.", "With spin–orbit coupling it has no gap, as the valence and conduction bands, of both spins together, touch. Without it there is none, as they touch.", "The crystal comes out as a metal with its U, which suits insulators: a U favours moments, and an order of charges or orbitals that would open a gap can be missed."]}, "run_times": {"relaxation_and_ground_state": ["The learned potential PET-OMat, first guess at the structure, which DFT may not use (18 atoms): 8 s on 4 vCPUs (AMD EPYC).", "r²SCAN+U single point, 17 runs (18 atoms): from 15 s (32 k-points, spin-polarised, light settings) to 46 s (75 k-points, spin-polarised) on 4 vCPUs (AMD EPYC), summing to 7.0 min.", "r²SCAN+U single point, 14 runs (spin-polarised): from 10 s (18 atoms, 150 k-points, light settings) to 80 s (36 atoms, 256 k-points) on 16 vCPUs (AMD EPYC), summing to 6.7 min.", "r²SCAN+U search for the lowest filling of the orbitals, 2 runs (18 atoms, 18 k-points, spin-polarised, light settings): 15 to 56 s each on 4 vCPUs (AMD EPYC).", "r²SCAN+U relaxation (18 atoms, 192 k-points, spin-polarised, 6 steps): 27 s on 16 vCPUs (AMD EPYC).", "r²SCAN+U single point with band energies, 4 runs (18 atoms, 512 k-points, spin-polarised): from 22 s (bands at 11 k-points) to 85 s (bands at 378 k-points) on 16 vCPUs (AMD EPYC), summing to 3.0 min.", "r²SCAN+U single point with density of states (18 atoms, 128 k-points, 1,024-point k-mesh for the density of states, spin-polarised): 31 s on 16 vCPUs (AMD EPYC).", "r²SCAN+U+SOC single point with density of states (18 atoms, 128 k-points, 1,024-point k-mesh for the density of states): 2.9 min on 16 vCPUs (AMD EPYC).", "r²SCAN+U+SOC single point with band energies (18 atoms, 128 k-points, bands at 12 k-points): 93 s on 16 vCPUs (AMD EPYC).", "Together these used 4.6 vCPU-hours."]}}